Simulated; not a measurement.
{"formula": "NaUCl4", "space_group": "C2/m", "property": "magnetic ground state among collinear orders", "method": {"name": "r²SCAN+rVV10", "program": "dft", "known_error": "On compounds of Ce, Yb and the actinides in our tests, it told rightly whether a magnet has a net moment or is an antiferromagnet in 29 of 41, and gave moments to 30 of 43 that have no magnetic order. Its competing phases and elements may have used any of our builds. Put on one zero, their energies agreed within 0.13 meV per atom in nine of ten, but about one magnetic run in fifty ended in another state."}, "notes": ["The moments are spins alone, and a site's is that within a sphere whose radius is about 0.4 of its atom's shortest bond.", "The values with spin–orbit coupling rest on a further run, with no atom moved and the spins started along c. All the others leave it out. A small change in an actinide's spin doesn't show that the coupling matters little.", "A partly filled 5f shell has several states in r²SCAN, and a calculation can end in one that is up to 0.1 eV per atom above the lowest, with another gap and another ranking of the magnetic orders. In our tests against measurement, r²SCAN bound uranium's fluorides and chlorides too strongly, by 0.06 to 0.24 eV per atom, and most at its highest valences.", "The moments on uranium are the spins alone, without the orbital moment, which opposes the spin and is usually as large or larger. The real moments on uranium, and their order, may be quite different, or they may vanish.", "r²SCAN puts the filled 5f levels of uranium too high and the empty ones too low, so the real gap may be much wider than r²SCAN's, as it was by 1.5 to 2 eV in our tests of three dioxides.", "With spin–orbit coupling a gap in r²SCAN+rVV10 is usually too narrow, so it needn't be nearer the real one than the gap without."], "caution": "Some of these results are doubtful; see the notes after them.", "values": {"magnetic_order": "ferromagnetic", "kind_of_order_is_decided_in_this_method": false, "net_moment_μB_per_formula_unit": 3.0, "magnetisation_T": 0.21, "site_moments_μB": {"U": 2.67}, "with_spin_orbit": {"sizes_of_spin_moments_μB": {"U": 2.57}, "net_spin_moment_μB_per_formula_unit": 2.9}, "without_it_on_the_same_k_points": {"sizes_of_spin_moments_μB": {"U": 2.67}, "net_spin_moment_μB_per_formula_unit": 3.0}, "list_of_orders": [{"order": "spins opposed in none of the U–U pairs at 4.28 Å, none at 5.97 Å and all at 7.26 Å", "energy_meV_per_magnetic_atom": -0.9}, {"order": "spins opposed in none of the U–U pairs at 4.28 Å, all at 5.97 Å and all at 7.26 Å", "energy_meV_per_magnetic_atom": -0.6}, {"order": "spins opposed in none of the U–U pairs at 4.28 Å, all at 5.97 Å and none at 7.26 Å", "energy_meV_per_magnetic_atom": -0.6}, {"order": "parallel spins", "energy_meV_per_magnetic_atom": 0}, {"order": "spins opposed in all of the U–U pairs at 4.28 Å, half at 5.97 Å and none at 7.26 Å", "energy_meV_per_magnetic_atom": 2.7}]}, "structure": {"cell": {"a": 11.156, "b": 4.277, "c": 7.257, "beta": 102.37}, "sites": [["Na", "2a", 0, 0, 0], ["U", "2d", 0, 0.5, 0.5], ["Cl", "4i", 0.1313, 0, 0.3881], ["Cl", "4i", 0.3796, 0, 0.1344]], "relaxed_in": "r²SCAN+rVV10", "starting_structure": "a calculated one from the Alexandria database"}, "ground_state": {"method": "r²SCAN+rVV10", "program": "dft", "energy_above_hull_meV_per_atom": 110}, "notes_on_the_results": {"notes": ["By their coarse meshes of k-points, the list's energies can be several meV off.", "The magnetic order is undecided, since the lowest states are too close to rank with confidence. One of them has opposed spins and no net moment, and the values are for another.", "This is the lowest state found from 11 collinear starts. The list's distances and energies, per U, are from rougher runs with fewer k-points, on the structure relaxed from parallel spins. With the full k-points, and relaxed only where that promised a gain, the best other state lies 0.1 meV per U higher. In the rougher runs, an opposed order at +2.9 meV per U has a gap in r²SCAN+rVV10 that is 0.36 eV wider than parallel spins'. The list leaves out further states, from +2.9 up."]}}